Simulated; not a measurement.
{"formula": "LaNiIrGa2", "space_group": "I-4m2", "property": "Mössbauer parameters", "of": {"nucleus": "193Ir"}, "method": {"name": "r²SCAN", "program": "dft", "known_error": "These runs use's own PAW data, which differ from the ground state's."}, "notes": ["Spin–orbit coupling is left out, which can move the gradients at and beside Ir. In our tests it moved some heavy elements' by next to nothing, and Bi's in Bi₂Se₃ by over half."], "caution": "The crystal's structure or ground state is in some doubt; see the notes after the results.", "values": {"sites": {"Ir": {"isomer_shift_mm_per_s": 0.25, "quadrupole_splitting_mm_per_s": -0.62, "Vzz_1e21_V_per_m2": -4.04, "asymmetry": 0, "Vzz_axis": "along c"}}}, "structure": {"cell": {"a": 4.163, "c": 10.528}, "sites": [["La", "2a", 0, 0, 0], ["Ni", "2c", 0, 0.5, 0.25], ["Ir", "2d", 0, 0.5, 0.75], ["Ga", "4e", 0, 0, 0.3711]], "relaxed_in": "r²SCAN", "starting_structure": "a calculated one from the Alexandria database"}, "ground_state": {"method": "r²SCAN", "program": "dft", "energy_above_hull_meV_per_atom": 34, "magnetic_order": "none"}, "notes_on_the_results": {"notes": ["The parameters are for atoms at rest. Velocities are for the γ ray of 73 keV. The splitting has the sign of eQVzz, for the ground level's tabulated quadrupole moment Q of +751 mb (Stone, IAEA, INDC(NDS)-0833, 2021).", "By Löwdin's projections in the DFT code, Ir's d orbitals hold 8.09 electrons, and dxy + dx²−y² − (dxz + dyz)/2 − dz² is −0.09, with z along the axis of Vzz. These counts move charge from anions to cations, so they compare only between sites with like neighbours, and to about 0.03 electron. A positive imbalance makes Vzz more positive, but uneven p orbitals, which aren't counted, often outweigh it.", "The isomer shift is against Ir metal, from the density at the nucleus by a straight line that is fitted to the measured shifts of 7 sites. So few sites make the known error itself unsure, and five of them are complex ions, which we calculated in salts of our own choice.", "The remaining notes are on the crystal's structure and ground state.", "Another structure of this formula, one built by analogy with a form of LaNiRhGa₂, in space group P4/nmm, lies 33 meV per atom below the crystal."]}, "run_times": {"this_property": ["r²SCAN single point with electric field gradients (5 atoms, 4,608 k-points): 26 s on 4 vCPUs (Intel Xeon).", "r²SCAN single point with electric field gradients on a coarser k-mesh as a check (5 atoms, 2,025 k-points): 21 s on 4 vCPUs (Intel Xeon).", "r²SCAN single point (5 atoms, 972 k-points): 25 s on 4 vCPUs (Intel Xeon).", "Together these used 4.8 vCPU-minutes."]}}